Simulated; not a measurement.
{"series": "A radical breaks one of a surface atom's bonds (the etchant: H; the surface: Ge(100)-(2×1), with one X on each dimer atom; the site: 1; the bond: to *GeX (a dimer bond); the atom's end groups: X; the atom's bonds to the solid: 3; the atom that the radical attacks: the reacting one)", "what_changes": "the halogen X", "about": "These values are gathered from the members' own records, and the series may have further members that aren't given here. A pair of members is compared in the methods that have both. The methods disagree on it if two put it in opposite orders, each by more than any stated margin, and it's otherwise too close to tell if one is within that margin. Signs are counted likewise. A percentage is null where the mean size is within the margin. Agreement between methods doesn't show that they're right.", "quantities": [{"quantity": "the reaction energy, in eV", "methods_and_checks": [{"for": ["Cl"], "about": "Plane-wave PAW DFT on slabs in the DFT code, with no zero-point terms. A learned potential proposed the structures, r²SCAN+rVV10 converged them, and any other method is a single point on those. For five abstractions of H from silanes and germane by H or Br atoms in the gas, whose measured activation energies are 0.03 to 0.22 eV, r²SCAN+rVV10 and HSE06-D3(BJ) gave no barrier, and CCSD(T) on r²SCAN+rVV10's paths was 67% too low, so all missed our mark. The highest step of one atom's removal didn't predict the measured activation energies of eight whole etches of Si and SiO₂, and missed our mark. Three of those, all by halogens or their atoms, had a stage for which no path to a stable product was found, and the other five were off by 0.8 eV on average (about 80%). RPBE has no dispersion term, so can put a state that dispersion binds, as it does a large adsorbed molecule, far too high. The methods' agreement is therefore also counted without it. A value “on a cluster” is a hybrid's on the slab, corrected to the named method on a cluster that is cut from it, and so isn't independent of that hybrid's."}, {"for": ["I"], "about": "Plane-wave PAW DFT on slabs in the DFT code, with no zero-point terms. A learned potential proposed the structures, r²SCAN+rVV10 converged them, and any other method is a single point on those. For five abstractions of H from silanes and germane by H or Br atoms in the gas, whose measured activation energies are 0.03 to 0.22 eV, r²SCAN+rVV10 and HSE06-D3(BJ) gave no barrier, and CCSD(T) on r²SCAN+rVV10's paths was 67% too low, so all missed our mark. The highest step of one atom's removal didn't predict the measured activation energies of eight whole etches of Si and SiO₂, and missed our mark. Three of those, all by halogens or their atoms, had a stage for which no path to a stable product was found, and the other five were off by 0.8 eV on average (about 80%). RPBE has no dispersion term, so can put a state that dispersion binds, as it does a large adsorbed molecule, far too high. The methods' agreement is therefore also counted without it."}], "members": [{"member": "Cl", "note": "Its own record lists a doubt.", "r²SCAN+rVV10": -1.46, "HSE06-D3(BJ)": -1.36, "rev-vdW-DF2": -1.56, "RPBE": -1.15, "ωB97M-V on a cluster": -1.5}, {"member": "I", "note": "Its own record lists a doubt. One of its states has partly filled levels, and so no true spin state. It's to the lowest product found. The first search's product gives -1.09 eV in r²SCAN+rVV10. The lowest product also has Ge52–I73 formed, which its energy includes. In the lowest product I73 bridges Ge49 and Ge52, which the equation doesn't show.", "r²SCAN+rVV10": -1.28, "HSE06-D3(BJ)": -1.08, "rev-vdW-DF2": -1.67, "RPBE": -1.21}], "agreement": {"margin": 0.03, "all methods but RPBE and ωB97M-V on a cluster": {"on_each_member's_sign": {"agree": 2, "disagree": 0}, "on_each_pair's_order": {"agree": 0, "disagree": 1}}, "all methods": {"on_each_member's_sign": {"agree": 2, "disagree": 0}, "on_each_pair's_order": {"agree": 0, "disagree": 1}}, "HSE06-D3(BJ) against r²SCAN+rVV10": {"on_each_member's_sign": {"agree": 2, "disagree": 0}, "on_each_pair's_order": {"agree": 1, "disagree": 0}, "mean_difference": 0.15, "mean_absolute_difference_as_percent_of_the_mean_size": 10.9, "mean_absolute_difference_in_changes_between_members_as_percent_of_their_mean_size": 55.6}, "rev-vdW-DF2 against r²SCAN+rVV10": {"on_each_member's_sign": {"agree": 2, "disagree": 0}, "on_each_pair's_order": {"agree": 0, "disagree": 1}, "mean_difference": -0.245, "mean_absolute_difference_as_percent_of_the_mean_size": 17.9, "mean_absolute_difference_in_changes_between_members_as_percent_of_their_mean_size": 161.1}, "RPBE against r²SCAN+rVV10": {"on_each_member's_sign": {"agree": 2, "disagree": 0}, "on_each_pair's_order": {"agree": 0, "disagree": 1}, "mean_difference": 0.19, "mean_absolute_difference_as_percent_of_the_mean_size": 13.9, "mean_absolute_difference_in_changes_between_members_as_percent_of_their_mean_size": 133.3}}}]}